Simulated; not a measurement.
{"formula": "Mg2CoSn2", "space_group": "P2_1/m", "property": "Mössbauer parameters", "of": {"nucleus": "119Sn"}, "method": {"name": "r²SCAN", "program": "dft", "known_error": "In our tests its isomer shifts missed 27 measured ones by 0.12 mm/s on average, and its splittings were typically a quarter off, and too large for tin(II)."}, "notes": ["The parameters are for atoms at rest. Velocities are for the γ ray of 23.87 keV. The splitting has the sign of eQVzz, for the excited level's tabulated quadrupole moment Q of −132 mb (Stone, IAEA, INDC(NDS)-0833, 2021). A site's number counts its element's sites in the structure's order.", "The hyperfine field rests on the calculated magnetic order, leaves out its orbital and dipolar parts, and isn't given as a value. At Sb in Pd₂MnSb it was 15% too large (Phys. Rev. C 13, OSTI 7362589).", "The isomer shift is against CaSnO₃ or SnO₂, from the density at the nucleus by a straight line that is fitted to the measured shifts of 27 sites. How well it ranks similar crystals hasn't been tested.", "Spin–orbit coupling is left out, which can move the gradients at and beside Sn. In our tests it moved some heavy elements' by next to nothing, and Bi's in Bi₂Se₃ by over half.", "The gradients are those of the magnetic state, whose order, uneven filling of the orbitals or slight distortion can give a site a gradient or an asymmetry that the structure's symmetry forbids.", "The remaining notes are on the crystal's structure and ground state.", "r²SCAN puts the magnetic metals Cr, Fe and Co too low in energy beside many of their compounds, so one that has been made can seem unstable, most of all where that element is among its competing phases. r²SCAN puts grey tin, the reference for Sn, about 0.1 eV per atom too far below white tin, the metal (against the real difference in Mehl et al., arXiv:2010.07168). So a metal's formation energy can be about 0.1 eV too high for each Sn atom, as our fit to measured intermetallics also finds, with a wide scatter. That changes its energy above the hull only where elemental Sn is a competing phase."], "caution": "The crystal's structure or ground state is in some doubt; see the notes after the results.", "values": {"sites": {"Sn1": {"isomer_shift_mm_per_s": 2.01, "quadrupole_splitting_mm_per_s": 1.32, "Vzz_1e21_V_per_m2": -15.7, "asymmetry": 0.29, "Vzz_axis": "towards a neighbouring Co", "contact_hyperfine_field_T": null}, "Sn2": {"isomer_shift_mm_per_s": 1.87, "quadrupole_splitting_mm_per_s": -1.46, "Vzz_1e21_V_per_m2": 17.6, "asymmetry": 0.04, "Vzz_axis": "at 69° to its shortest bond (to Co)", "contact_hyperfine_field_T": null}}, "mean_isomer_shift_mm_per_s": 1.94}, "structure": {"cell": {"a": 5.935, "b": 4.239, "c": 8.404, "beta": 95.86}, "sites": [["Mg", "2e", 0.1417, 0.25, 0.1275], ["Mg", "2e", 0.2511, 0.25, 0.6401], ["Co", "2e", 0.4775, 0.25, 0.3775], ["Sn", "2e", 0.6334, 0.25, 0.1049], ["Sn", "2e", 0.7576, 0.25, 0.6248]], "relaxed_in": "r²SCAN", "starting_structure": "a guess, made by putting other elements into a known structure and scaling its cell"}, "ground_state": {"method": "r²SCAN", "program": "dft", "energy_above_hull_meV_per_atom": 110, "magnetic_order": "antiferromagnetic"}, "notes_on_the_results": {"notes": ["At Sn1 the calculation gives a contact hyperfine field of size 1.1 T.", "At Sn2 the calculation gives a contact hyperfine field of size 0.8 T.", "By Löwdin's projections, Sn1's valence shell holds 1.64 s and 3.39 p electrons, of which the p orbital along the axis of Vzz holds 1.27 electrons, and the two across it 1.06 each on average; Sn2's valence shell holds 1.65 s and 3.55 p electrons, of which the p orbital along the axis of Vzz holds 1.05 electrons, and the two across it 1.25 each on average. These counts move charge from anions to cations, so they compare only between sites with like neighbours, and to about 0.03 electron. In our tests such counts followed large changes of a gradient, but not always those of about 10%. In a few test crystals an s electron was worth about +3.6 mm/s of shift, and a p electron −0.4.", "The remaining notes are on the crystal's structure and ground state.", "The crystal's relaxation began in space group C2/m with 10 atoms in the primitive cell, and didn't keep that symmetry.", "DFT often gives a metal weak moments that the real one lacks, so this one's may not be real.", "Against the structure on which the magnetic orders were first compared, the lowest one's relaxation strains the crystal by up to 27.2% and shifts atoms by up to 0.81 Å."]}, "run_times": {"this_property": ["r²SCAN single point with electric field gradients, 2 runs (20 atoms, spin-polarised): 2.1 min (210 k-points) and 4.2 min (504 k-points) on 16 vCPUs (AMD EPYC).", "r²SCAN single point (20 atoms, 240 k-points, spin-polarised): 3.5 min on 16 vCPUs (AMD EPYC).", "Together these used 2.6 vCPU-hours."]}}